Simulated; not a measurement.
{"material": "Mo(110) on Si₂N₂O(110) (sinoite structure)", "family": "metal films on covalent crystals", "design": {"metal": "Mo(110)", "substrate": "Si2N2O(110)"}, "interface": "Mo(110) on Si₂N₂O(110) (sinoite structure)", "metal_structure": "bcc", "model": "A clean film on a clean face, at 0 K. It is strained to a common cell with at least six of its atoms to a layer, and never to a smaller one or a multiple of that, even where the two lattices match, so it usually meets the face at many different sites. The work of adhesion is the work to part them, or twice the metal's surface energy if that is less. The contact angle follows from it by the Young–Dupré equation.", "method": "r²SCAN+rVV10 with PAW at 450 eV, in the DFT code. The learned potential PET-MAD searched for the face's reconstruction and the film's placing, and DFT relaxed the lowest that it found, with the ceramic's lower half held and the film's outer layers rigid. There is no dipole correction. Each material's crystal and surface energy, and an insulator's band edges, were calculated once beforehand, and aren't among this design's timed runs.", "check_against_measurements": {"summary": "This method failed its check. The work of adhesion was compared with published wetting, mostly read at second hand. Nearly all is of liquid drops, whose works were divided by 0.78, the median ratio of the liquids' measured tensions to the calculated surface energies. On 27 pairs, changes were 0.65 J/m² off, where 0.45 was allowed and predicting none gives 0.61, and the values were 0.7 J/m² too high on average, perhaps because the measured faces were oxidised. Changes of metal on one crystal were 0.44 off, against 0.70, and changes of crystal 0.92, against 0.36. The angle was not scored, and the height and the barrier are unchecked. Only six of the listed crystals were compared, and no film of Sb, Bi or a compound.", "properties": {}}, "work_of_adhesion_J_per_m2": 2.44, "work_to_part_J_per_m2": 2.44, "work_to_part_before_sides_relax_J_per_m2": 3.36, "work_to_part_by_PET_MAD_J_per_m2": 1.99, "given_back_as_sides_relax_J_per_m2": {"film": 0.06, "ceramic": 0.86}, "contact_angle_degrees": 106, "metal_surface_energy_J_per_m2": 3.37, "ceramic_surface_energy_mean_of_both_faces_J_per_m2": 2.17, "first_layer_above_highest_ceramic_atom_angstrom": 1.92, "first_layer_to_nearest_ceramic_atom": {"Mo–N": {"least_angstrom": 2.26, "mean_angstrom": 2.79, "film_atoms": 11, "film_atoms_near_the_least": 6, "near_means_within_angstrom": 0.35}, "Mo–Si": {"least_angstrom": 2.4, "mean_angstrom": 2.92, "film_atoms": 11, "film_atoms_near_the_least": 5, "near_means_within_angstrom": 0.35}, "Mo–O": {"least_angstrom": 2.58, "mean_angstrom": 3.37, "film_atoms": 11, "film_atoms_near_the_least": 2, "near_means_within_angstrom": 0.35}}, "in_the_top_angstrom_of_a_cell_of_the_bare_face": "1 N, 1 Si and 1 O", "area_angstrom2": 75.8, "film_principal_strains": [-0.0001, -0.0142], "angle_as_laid_between_film_shortest_in_plane_bond_and_face_shortest_repeat_degrees": 10.2, "k_mesh": [5, 2, 1], "electron_barrier_with_HSE06_edges_eV": 3.72, "ceramic_HSE06_gap_on_its_mesh_eV": 6.68, "barrier_range_over_the_middle_atoms_eV": 0.45, "barrier_definition": "The bulk's HSE06 conduction edge, lined up on the electrostatic potential at the slab's middle atoms, less the slab's r²SCAN+rVV10 Fermi level. The range is the span of those atoms' line-ups. That span is between single sites of a thin, relaxed slab, and isn't the mean's error. In 173 test designs the innermost atoms alone moved the mean by at most about 0.25 eV.", "bulk_HSE06_and_r2SCAN_edges_seconds_on_16_CPUs": 11, "crystals": ["Si₂N₂O is indexed in Cmc21, with a = 8.867 Å, b = 5.481 Å, c = 4.845 Å, as DFT relaxed it. It started from the Crystallography Open Database's entry 2000185, which PET-MAD relaxed first."], "structure_relaxed_by_PET_MAD": {"cell_angstrom": [[0.0, 5.212, 0.0], [-14.535, 0.0, 0.0], [0.0, 0.0, 27.524]], "elements": ["N", "N", "N", "Si", "Si", "Si", "O", "O", "O", "N", "N", "N", "Si", "Si", "Si", "Si", "Si", "Si", "N", "N", "N", "O", "O", "O", "Si", "Si", "Si", "N", "N", "N", "N", "N", "N", "Si", "Si", "Si", "O", "O", "O", "N", "N", "N", "Si", "Si", "Si", "Si", "Si", "Si", "N", "N", "N", "O", "O", "O", "Si", "Si", "Si", "N", "N", "N", "Mo", "Mo", "Mo", "Mo", "Mo", "Mo", "Mo", "Mo", "Mo", "Mo", "Mo", "Mo", "Mo", "Mo", "Mo", "Mo", "Mo", "Mo", "Mo", "Mo", "Mo", "Mo", "Mo", "Mo", "Mo", "Mo", "Mo", "Mo", "Mo", "Mo", "Mo", "Mo", "Mo", "Mo", "Mo", "Mo", "Mo", "Mo", "Mo", "Mo", "Mo", "Mo", "Mo", "Mo"], "positions_angstrom": [[-8.956, 3.495, 5.5], [-4.111, 3.495, 5.5], [-13.801, 3.495, 5.5], [-7.454, 3.856, 5.913], [-2.609, 3.856, 5.913], [-12.299, 3.856, 5.913], [-6.872, 0.126, 6.029], [-2.026, 0.126, 6.029], [-11.716, 0.126, 6.029], [-6.505, 2.692, 6.653], [-1.66, 2.692, 6.653], [-11.35, 2.692, 6.653], [-4.81, 2.925, 6.9], [-14.5, 2.925, 6.9], [-9.655, 2.925, 6.9], [-7.26, 1.242, 7.186], [-2.415, 1.242, 7.186], [-12.105, 1.242, 7.186], [-8.94, 1.427, 7.472], [-4.095, 1.427, 7.472], [-13.785, 1.427, 7.472], [-9.468, 4.005, 8.137], [-4.623, 4.005, 8.137], [-14.313, 4.005, 8.137], [-4.847, 0.339, 8.589], [-0.002, 0.339, 8.589], [-9.692, 0.339, 8.589], [-6.523, 0.718, 8.65], [-1.678, 0.718, 8.65], [-11.368, 0.718, 8.65], [-8.926, 0.518, 10.109], [-4.088, 0.513, 10.145], [-13.797, 0.515, 10.13], [-7.257, 0.884, 10.213], [-2.405, 0.844, 10.215], [-12.115, 0.852, 10.203], [-7.017, 2.382, 10.796], [-2.076, 2.31, 10.835], [-11.828, 2.321, 10.83], [-6.496, 4.977, 11.31], [-1.672, 4.934, 11.317], [-11.368, 4.929, 11.258], [-4.82, 5.13, 11.584], [-14.527, 5.178, 11.581], [-9.71, 5.243, 11.549], [-7.247, 3.543, 11.93], [-2.384, 3.482, 11.921], [-12.097, 3.506, 11.909], [-8.919, 3.858, 12.163], [-4.093, 3.648, 12.085], [-13.797, 3.729, 12.118], [-9.544, 1.261, 12.586], [-4.503, 0.998, 12.811], [-14.245, 1.128, 12.706], [-4.85, 2.571, 13.21], [0.014, 2.647, 13.264], [-9.673, 2.758, 13.253], [-6.526, 2.989, 13.395], [-1.669, 3.054, 13.473], [-11.35, 3.213, 13.448], [-13.53, 6.651, 15.403], [-12.21, 4.319, 15.242], [-10.877, 7.24, 15.373], [-16.159, 6.372, 15.327], [-14.857, 3.947, 15.371], [-18.792, 5.894, 15.306], [-17.522, 3.535, 15.234], [-21.455, 5.462, 15.456], [-20.136, 8.323, 15.447], [-24.057, 4.958, 15.393], [-22.711, 7.824, 15.316], [-12.865, 8.228, 17.509], [-11.547, 5.84, 17.536], [-10.224, 3.491, 17.509], [-15.516, 7.772, 17.494], [-14.18, 5.39, 17.551], [-18.14, 7.314, 17.502], [-16.836, 4.936, 17.493], [-20.777, 6.828, 17.559], [-19.44, 4.484, 17.564], [-23.446, 6.343, 17.546], [-22.111, 3.988, 17.562], [-13.525, 6.818, 19.801], [-12.203, 4.448, 19.801], [-10.882, 7.292, 19.801], [-16.167, 6.344, 19.801], [-14.846, 3.975, 19.801], [-18.81, 5.87, 19.801], [-17.489, 3.501, 19.801], [-21.453, 5.396, 19.801], [-20.132, 8.239, 19.801], [-24.096, 4.922, 19.801], [-22.774, 7.765, 19.801], [-12.864, 8.239, 22.024], [-11.543, 5.87, 22.024], [-10.221, 3.501, 22.024], [-15.507, 7.765, 22.024], [-14.185, 5.396, 22.024], [-18.149, 7.292, 22.024], [-16.828, 4.922, 22.024], [-20.792, 6.818, 22.024], [-19.471, 4.448, 22.024], [-23.435, 6.344, 22.024], [-22.113, 3.975, 22.024]]}, "structure_relaxed_by_DFT": {"cell_angstrom": [[0.0, 5.212, 0.0], [-14.535, 0.0, 0.0], [0.0, 0.0, 27.524]], "elements": ["N", "N", "N", "Si", "Si", "Si", "O", "O", "O", "N", "N", "N", "Si", "Si", "Si", "Si", "Si", "Si", "N", "N", "N", "O", "O", "O", "Si", "Si", "Si", "N", "N", "N", "N", "N", "N", "Si", "Si", "Si", "O", "O", "O", "N", "N", "N", "Si", "Si", "Si", "Si", "Si", "Si", "N", "N", "N", "O", "O", "O", "Si", "Si", "Si", "N", "N", "N", "Mo", "Mo", "Mo", "Mo", "Mo", "Mo", "Mo", "Mo", "Mo", "Mo", "Mo", "Mo", "Mo", "Mo", "Mo", "Mo", "Mo", "Mo", "Mo", "Mo", "Mo", "Mo", "Mo", "Mo", "Mo", "Mo", "Mo", "Mo", "Mo", "Mo", "Mo", "Mo", "Mo", "Mo", "Mo", "Mo", "Mo", "Mo", "Mo", "Mo", "Mo", "Mo", "Mo", "Mo"], "positions_angstrom": [[-8.956, 3.495, 5.5], [-4.111, 3.495, 5.5], [-13.801, 3.495, 5.5], [-7.454, 3.856, 5.913], [-2.609, 3.856, 5.913], [-12.299, 3.856, 5.913], [-6.872, 0.126, 6.029], [-2.026, 0.126, 6.029], [-11.716, 0.126, 6.029], [-6.505, 2.692, 6.653], [-1.66, 2.692, 6.653], [-11.35, 2.692, 6.653], [-4.81, 2.925, 6.9], [-14.5, 2.925, 6.9], [-9.655, 2.925, 6.9], [-7.26, 1.242, 7.186], [-2.415, 1.242, 7.186], [-12.105, 1.242, 7.186], [-8.94, 1.427, 7.472], [-4.095, 1.427, 7.472], [-13.785, 1.427, 7.472], [-9.468, 4.005, 8.137], [-4.623, 4.005, 8.137], [-14.313, 4.005, 8.137], [-4.847, 0.339, 8.589], [-0.002, 0.339, 8.589], [-9.692, 0.339, 8.589], [-6.523, 0.718, 8.65], [-1.678, 0.718, 8.65], [-11.368, 0.718, 8.65], [-8.932, 0.529, 10.109], [-4.092, 0.526, 10.138], [-13.794, 0.512, 10.124], [-7.261, 0.891, 10.211], [-2.408, 0.861, 10.212], [-12.117, 0.862, 10.21], [-6.988, 2.393, 10.76], [-2.072, 2.337, 10.795], [-11.821, 2.329, 10.834], [-6.505, 4.989, 11.314], [-1.676, 4.954, 11.309], [-11.374, 4.937, 11.266], [-4.824, 5.141, 11.575], [-14.526, 5.182, 11.581], [-9.708, 5.232, 11.552], [-7.253, 3.535, 11.904], [-2.397, 3.497, 11.89], [-12.103, 3.514, 11.917], [-8.932, 3.815, 12.106], [-4.108, 3.647, 12.037], [-13.802, 3.729, 12.12], [-9.51, 1.22, 12.618], [-4.481, 1.005, 12.795], [-14.224, 1.143, 12.68], [-4.846, 2.578, 13.192], [-0.017, 2.643, 13.266], [-9.659, 2.74, 13.247], [-6.539, 2.976, 13.37], [-1.703, 3.062, 13.433], [-11.344, 3.208, 13.452], [-13.514, 6.721, 15.416], [-12.203, 4.388, 15.27], [-10.91, 7.283, 15.401], [-16.165, 6.346, 15.382], [-14.86, 3.948, 15.411], [-18.796, 5.859, 15.339], [-17.504, 3.503, 15.249], [-21.477, 5.432, 15.462], [-20.131, 8.307, 15.418], [-24.081, 4.963, 15.408], [-22.734, 7.804, 15.314], [-12.87, 8.23, 17.543], [-11.557, 5.847, 17.568], [-10.226, 3.497, 17.533], [-15.522, 7.77, 17.533], [-14.177, 5.386, 17.564], [-18.151, 7.312, 17.529], [-16.84, 4.929, 17.533], [-20.794, 6.826, 17.562], [-19.446, 4.462, 17.569], [-23.452, 6.35, 17.56], [-22.114, 3.981, 17.561], [-13.529, 6.818, 19.792], [-12.207, 4.449, 19.792], [-10.886, 7.292, 19.792], [-16.171, 6.345, 19.792], [-14.85, 3.975, 19.792], [-18.814, 5.871, 19.792], [-17.493, 3.502, 19.792], [-21.457, 5.397, 19.792], [-20.136, 8.24, 19.792], [-24.1, 4.923, 19.792], [-22.778, 7.766, 19.792], [-12.868, 8.24, 22.014], [-11.547, 5.871, 22.014], [-10.225, 3.502, 22.014], [-15.511, 7.766, 22.014], [-14.189, 5.397, 22.014], [-18.153, 7.292, 22.014], [-16.832, 4.923, 22.014], [-20.796, 6.818, 22.014], [-19.475, 4.449, 22.014], [-23.439, 6.344, 22.014], [-22.117, 3.975, 22.014]]}, "run_times": ["search of a film's placings with PET-MAD (104 atoms): 73 s on 16 vCPUs (AMD EPYC).", "r²SCAN+rVV10 relaxation of a slab, 5 runs (44 to 104 atoms): 36 to 740 s each on 16 vCPUs (AMD EPYC, Intel Xeon).", "r²SCAN+rVV10 levels of a slab (104 atoms): 49 s on 16 vCPUs (AMD EPYC)."]}